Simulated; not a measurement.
{"formula": "CoNb3(PO4)6", "space_group": "P1", "property": "band gap", "method": {"name": "HSE06, without phonons or spin–orbit coupling", "program": "dft", "known_error": "In our tests on 44 magnetic insulators of 3d metals, HSE06 missed the measured gap, mostly an edge of absorption, by 0.7 eV on average, and was usually too wide."}, "notes": ["Excitations within a partly filled d shell can absorb light far below this gap.", "The remaining notes are on the crystal's structure and ground state.", "r²SCAN+U can choose the wrong magnetic order, or give one to a crystal that really has none.", "With a U, an order of the d orbitals can distort a crystal far more than it really does."], "caution": "The crystal's structure or ground state is in some doubt; see the notes after the results.", "structure": {"cell": {"a": 8.62, "b": 8.632, "c": 8.903, "alpha": 90.33, "beta": 118.66, "gamma": 119.93}, "sites": [["Co", "1a", 0, 0, 0], ["Nb", "1a", 0.4298, 0.7163, 0.1456], ["Nb", "1a", 0.4351, 0.2202, 0.6516], ["Nb", "1a", 0.997, 0.4997, 0.4963], ["P", "1a", 0.2044, 0.8268, 0.3141], ["P", "1a", 0.2121, 0.8936, 0.8268], ["P", "1a", 0.4897, 0.3826, 0.315], ["P", "1a", 0.5047, 0.6178, 0.8232], ["P", "1a", 0.9333, 0.3204, 0.8233], ["P", "1a", 0.9349, 0.1098, 0.3149], ["O", "1a", 0.0443, 0.8379, 0.1519], ["O", "1a", 0.056, 0.9021, 0.8519], ["O", "1a", 0.0824, 0.6455, 0.3529], ["O", "1a", 0.0871, 0.7288, 0.6565], ["O", "1a", 0.1221, 0.505, 0.9841], ["O", "1a", 0.1327, 0.145, 0.4898], ["O", "1a", 0.291, 0.5653, 0.6533], ["O", "1a", 0.3141, 0.2084, 0.1553], ["O", "1a", 0.3459, 0.994, 0.4876], ["O", "1a", 0.3525, 0.0752, 0.7979], ["O", "1a", 0.3621, 0.8114, 0.2877], ["O", "1a", 0.3684, 0.8689, 0.9885], ["O", "1a", 0.4772, 0.5546, 0.287], ["O", "1a", 0.4844, 0.6237, 0.9858], ["O", "1a", 0.4994, 0.3605, 0.4902], ["O", "1a", 0.5178, 0.4477, 0.7981], ["O", "1a", 0.6883, 0.7976, 0.8437], ["O", "1a", 0.7088, 0.4416, 0.3507], ["O", "1a", 0.7253, 0.2842, 0.798], ["O", "1a", 0.735, 0.9271, 0.2876], ["O", "1a", 0.9121, 0.2715, 0.3461], ["O", "1a", 0.9237, 0.3603, 0.6515], ["O", "1a", 0.9473, 0.1567, 0.8458], ["O", "1a", 0.9495, 0.1034, 0.154]], "relaxed_in": "r²SCAN+U (U = 2.3 eV on Co)", "starting_structure": "a calculated one from the Materials Project"}, "values": {"band_gap_eV": 3.31, "gap_type": "direct", "valence_top_at": "Γ", "conduction_bottom_at": "Γ", "least_direct_gap_eV": 3.31, "sizes_of_the_largest_moments_within_atomic_spheres_μB": {"Co": 3.2, "O": 0.1}}, "ground_state": {"method": "r²SCAN+U", "program": "dft", "energy_above_hull_meV_per_atom": 0, "band_gap_eV": 1.93, "magnetic_order": "ferromagnetic", "kind_of_order_is_decided_in_this_method": false}, "notes_on_the_results": {"notes": ["Both edges belong to the minority spin.", "The remaining notes are on the crystal's structure and ground state.", "The crystal's structure is within 0.1 Å of space group R3.", "The crystal's relaxation began in space group R3 with 34 atoms in the primitive cell, and didn't keep that symmetry.", "The magnetic order is undecided, since the lowest states are too close to rank with confidence. The spins lie 8.6 Å or more apart and hardly couple, so they would be paramagnetic at all but the lowest temperatures."]}, "run_times": {"this_property": ["HSE06 single point with band energies (34 atoms, 3×3×3 k-mesh, bands at 7 k-points, spin-polarised): 5.4 min on 32 vCPUs (Intel Xeon)."]}}